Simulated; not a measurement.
{"formula": "CaBi", "space_group": "P4/mmm", "property": "orbital make-up of the electronic states", "method": {"name": "r²SCAN+rVV10, with Löwdin's projections of the states", "program": "our DFT code", "known_error": "In our tests on 61 crystals, our DFT code and VASP agreed within 0.05 eV on a centre and 1 point on a share nine times in ten, but another choice of orbitals often changes a share by 10 to 60% of itself, and typically moves a centre by 0.1 eV, or by 0.3 for an early metal's d and 0.7 for a metal's p."}, "notes": ["Our DFT code projects the states on free atoms' orbitals, made orthogonal by Löwdin's method, and our own script averages over energy, so counts and shares are approximate.", "A shell's centre is the mean energy of the middle 80% of its filled states, over all its element's atoms, and its marks are the means around their 10% and 90% points. Its count includes its share of the bonds, so a formally empty shell has one too.", "Energies are from the Fermi level, and states are counted down to −17 eV. A shell may have gaps between its marks, so its centre is a mean and needn't be a level. Weight in a distant band can pull a mark far out, and the centre too.", "Densities of states are of both spins, and are converged to about 5%, except beside narrow peaks and in dips. Those at the Fermi level are averaged over about 0.1 eV, so beside a steep edge they take in its tail.", "The rest of the states lies in shells that aren't named, such as most elements' outer s, or in no orbital, as between the atoms. Most metals' empty p shells aren't projected on, so their neighbours' counts and shares take in part of that weight.", "The empty d shell of Ca is projected on for the shares, and not for the counts.", "The d shell of Ca is wide enough to take in part of the neighbours' states, so its weight at the Fermi level can be too high.", "These states are calculated without spin–orbit coupling, which would split Bi 6p."], "caution": "The crystal's structure or ground state is in some doubt; see the notes after the results.", "structure": {"cell": {"a": 3.736, "c": 4.322}, "sites": [["Ca", "1a", 0, 0, 0], ["Bi", "1d", 0.5, 0.5, 0.5]], "relaxed_in": "r²SCAN+rVV10", "starting_structure": "a calculated one from the Alexandria database"}, "values": {"filled_shells": {"Bi 6s": {"electrons_per_atom": 1.9, "centre_eV": -10.92, "lower_mark_eV": -11.7, "upper_mark_eV": -8.2}, "Bi 6p": {"electrons_per_atom": 4.3, "centre_eV": -2.45, "lower_mark_eV": -4.0, "upper_mark_eV": -0.7}}, "states_at_the_fermi_level_per_eV_per_atom": 0.32, "mean_states_per_eV_per_atom_in_ranges_from_the_fermi_level": {"−1.5 to 0 eV": 0.45, "−0.3 to 0 eV": 0.34, "0 to 0.3 eV": 0.34, "0 to 1.5 eV": 0.54}, "shares_at_the_fermi_level_percent": {"Bi 6p": 68, "Ca 3d": 24, "Bi 6s": 3, "the rest": 5}, "states_at_the_fermi_level_per_eV_per_atom_of_its_element": {"Ca 3d": 0.16, "Bi 6s": 0.018, "Bi 6p": 0.44}}, "ground_state": {"method": "r²SCAN+rVV10", "program": "our DFT code", "energy_above_hull_meV_per_atom": 74, "magnetic_order": "none"}, "notes_on_the_results": {"notes": ["Within 1.5 eV of the Fermi level the density of states, per eV and atom and averaged over about 0.1 eV, is highest (1.27) at the upper end of that range. Within 1.5 eV of the Fermi level it is lowest (0.32) at the Fermi level.", "The remaining notes are on the crystal's structure and ground state.", "The crystal's relaxation began in space group Pmmm with 2 atoms in the primitive cell, and ended within 0.03 Å of the higher symmetry of space group P4/mmm.", "Another structure of this formula, one built by analogy with a form of CaAs, in space group P6_3/mmc, lies 73 meV per atom below the crystal."]}, "run_times": {"this_property": ["Our DFT code, r²SCAN+rVV10 single point with density of states, 2 runs (2 atoms, 800 k-points, 4,860-point k-mesh for the density of states): 20 to 22 s each on 4 vCPUs (Intel Xeon).", "Of these, the runs added for the analysis of the shells (methods run: r²SCAN+rVV10) used 80 vCPU-seconds.", "Of these, the runs added for the analysis of the Fermi level (methods run: r²SCAN+rVV10) used 88 vCPU-seconds.", "A calculation may also rest on runs that weren't added for it."]}}